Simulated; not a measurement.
{"formula": "IrSb2", "space_group": "P2_1/c", "property": "Seebeck coefficient against doping and temperature", "of": {"carriers": "holes"}, "method": {"name": "Boltzmann equation at a constant relaxation time, on r²SCAN's bands with spin–orbit coupling", "program": "Our DFT code and BoltzTraP2 26.3.1", "known_error": "In our tests on 18 doped crystals with gaps under 1 eV in r²SCAN, it missed 76 measured coefficients by 24 μV/K in the median, and nine in ten by under 100."}, "notes": ["BoltzTraP2 interpolated the bands from 572 k-points that symmetry leaves distinct, and misses further points near the edges by about 2 meV.", "In an intermetallic compound of a transition metal, HSE06 can make the gap far too wide.", "The undoped values hang on the gap, and the coefficient above all on the assumption that electrons and holes have the same relaxation time. At 300 K they hold only for a perfect crystal, since a real one's defects can outnumber so few carriers. At 300 K the coefficient can be tens of μV/K off, since the sums count no state over 18 kT from the Fermi level.", "Each mass is that of one parabolic band with as many holes and the same conductivity or Seebeck coefficient. Those are of the holes alone, and count the undoped crystal's own among them.", "The values without an axis are for grains of all orientations side by side. In so low a symmetry the axes are the conductivity's principal ones, which are found anew at each doping and temperature.", "While one sign of carrier conducts, the coefficient depends on how the relaxation time changes with energy, and not on its length. The second set of values has scattering in proportion to the density of states, which in doped crystals missed measurements by more, nearly always falling short, and sometimes had the wrong sign.", "The highest power factor is sought among the dopings of 10¹⁷ to 10²¹ per cm³ that give the coefficient the carriers' own sign, and leave the Fermi level within 0.5 eV of the gap.", "Doping only moves the Fermi level in the static crystal's bands, which is crude at 10²¹ per cm³. Phonon drag and polarons are left out, and whether the crystal can be so doped or so heated isn't calculated."], "caution": "Some of these results are doubtful; see the notes after them.", "structure": {"cell": {"a": 6.647, "b": 6.594, "c": 6.746, "beta": 114.76}, "sites": [["Ir", "4e", 0.2287, 0.0007, 0.21], ["Sb", "4e", 0.1555, 0.6372, 0.3225], ["Sb", "4e", 0.3505, 0.1338, 0.6223]], "relaxed_in": "r²SCAN", "starting_structure": "a calculated one from the Materials Project"}, "values": {"net_doping_per_cm3": [1e+18, 1e+19, 1e+20, 1e+21], "seebeck_coefficient_microvolt_per_K": {"300 K": [535, 338, 152, 46], "600 K": [465, 423, 233, 88], "900 K": [141, 293, 286, 124]}, "seebeck_coefficient_with_scattering_by_density_of_states_microvolt_per_K": {"300 K": [482, 289, 118, -10], "600 K": [494, 369, 178, 14], "900 K": [263, 320, 220, 46]}, "seebeck_coefficient_by_axis_microvolt_per_K": {"best conducting": {"300 K": [536, 338, 151, 39], "600 K": [528, 418, 226, 78], "900 K": [257, 352, 277, 112]}, "second": {"300 K": [535, 338, 151, 54], "600 K": [523, 425, 235, 96], "900 K": [-142, 357, 292, 129]}, "third": {"300 K": [533, 337, 159, 51], "600 K": [207, 432, 251, 102], "900 K": [258, 82, 300, 142]}}, "conductivity_over_relaxation_time_1e18_per_ohm_m_s": {"300 K": [0.074, 0.74, 7.1, 52], "600 K": [0.092, 0.65, 6.3, 47], "900 K": [0.7, 0.93, 5.3, 41]}, "conductivity_over_relaxation_time_by_axis_1e18_per_ohm_m_s": {"best conducting": {"300 K": [0.12, 1.2, 12, 79], "600 K": [0.14, 1.1, 10, 70], "900 K": [0.92, 1.3, 8.2, 60]}, "second": {"300 K": [0.069, 0.69, 6.6, 49], "600 K": [0.082, 0.61, 5.9, 46], "900 K": [0.61, 0.82, 5.1, 41]}, "third": {"300 K": [0.032, 0.32, 3.0, 29], "600 K": [0.053, 0.3, 2.9, 26], "900 K": [0.57, 0.62, 2.7, 24]}}, "undoped_seebeck_coefficient_microvolt_per_K": {"300 K": 403, "600 K": 192, "900 K": 116}, "undoped_seebeck_coefficient_with_scattering_by_density_of_states_microvolt_per_K": {"300 K": 690, "600 K": 394, "900 K": 251}, "undoped_seebeck_coefficient_by_axis_microvolt_per_K": {"best conducting": {"300 K": 800, "600 K": 378, "900 K": 236}, "second": {"300 K": -442, "600 K": -238, "900 K": -164}, "third": {"300 K": 703, "600 K": 355, "900 K": 239}}, "undoped_conductivity_over_relaxation_time_1e18_per_ohm_m_s": {"300 K": 5.9e-05, "600 K": 0.057, "900 K": 0.69}, "undoped_conductivity_over_relaxation_time_by_axis_1e18_per_ohm_m_s": {"best conducting": {"300 K": 7.8e-05, "600 K": 0.076, "900 K": 0.89}, "second": {"300 K": 5.3e-05, "600 K": 0.05, "900 K": 0.62}, "third": {"300 K": 4.7e-05, "600 K": 0.045, "900 K": 0.55}}, "undoped_carriers_of_each_sign_per_cm3": {"300 K": 550000000000000.0, "600 K": 5.8e+17, "900 K": 8.1e+18}, "fermi_level_below_the_valence_band_top_eV": {"300 K": [-0.09, -0.03, 0.04, 0.23], "600 K": [-0.24, -0.13, 0.0, 0.21], "900 K": [-0.26, -0.22, -0.06, 0.17]}, "conductivity_mass_in_electron_masses": {"300 K": [0.38, 0.38, 0.4, 0.54], "600 K": [0.43, 0.43, 0.45, 0.59], "900 K": [0.52, 0.52, 0.53, 0.68]}, "seebeck_mass_in_electron_masses": {"300 K": [1.4, 1.4, 1.3, 1.5], "600 K": [1.4, 1.4, 1.4, 1.6], "900 K": [1.4, 1.4, 1.5, 1.6]}, "highest_power_factor_over_relaxation_time_1e10_W_per_m_K2_s": {"300 K": 16, "600 K": 41, "900 K": 66}, "doping_at_that_power_factor_per_cm3": {"300 K": 1e+20, "600 K": 3e+20, "900 K": 6e+20}, "seebeck_coefficient_at_that_power_factor_microvolt_per_K": {"300 K": 152, "600 K": 144, "900 K": 154}, "gap_of_these_bands_eV": 0.59}, "ground_state": {"method": "r²SCAN", "program": "our DFT code", "energy_above_hull_meV_per_atom": 0, "magnetic_order": "none"}, "notes_on_the_results": {"notes": ["The undoped crystal's own electrons and holes change the coefficient by 10 μV/K or more up to 10¹⁸ per cm³ at 600 K and up to 10¹⁹ at 900 K, and the second set's often at heavier doping and lower temperature too. Those values hang on the gap, and on giving electrons and holes the same relaxation time. HSE06 gives these bands a gap of 0.81 eV.", "The bands have a gap of 0.59 eV, against a gap of 0.56 eV without spin–orbit coupling.", "Within 0.3 eV of their top, the valence bands have maxima at a point near k = (0.43, 0, −0.28) (2 valleys), at a point near k = (0.35, 0, 0.27) (2 valleys, 0.01 eV lower), at a point near k = (0.38, 0.48, −0.58) (2 valleys, 0.17 eV lower), at the zone-boundary point k = (0, 0.5, 0) (one valley, shared by 2 bands, 0.21 eV lower) and further off at other points. Here k is in the reciprocal axes of the conventional cell. Valleys with a barrier of under 15 meV between them count as one.", "The remaining notes are on the crystal's structure and ground state.", "An estimate puts this formula's other structure higher. It rests on a stored DFT result in ABINIT's r²SCAN, shifted by a fit to the scale of our DFT code's r²SCAN. Only the shift depends on a structure that a learned potential relaxed.", "Without spin–orbit coupling, a narrow gap in r²SCAN of a compound of Sb, Te, Hg or Tl can be too wide as well as too narrow."]}, "run_times": {"this_property": ["Our DFT code, r²SCAN+SOC single point with band energies, 5 runs (12 atoms, 72 k-points): from 40 s (bands at 48 k-points) to 77 s (bands at 147 k-points) on 16 vCPUs (AMD EPYC), summing to 5.2 min.", "BoltzTraP2, band interpolation and Boltzmann transport (12 atoms, 10 bands, 572 irreducible k-points): 8 s on 4 vCPUs (AMD EPYC).", "BoltzTraP2, band interpolation and search for valleys (12 atoms, 10 bands, 572 irreducible k-points): 6 s on 4 vCPUs (AMD EPYC).", "Together these used 84 vCPU-minutes."]}}